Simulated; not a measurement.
{"formula": "RbCuZrS3", "space_group": "Cmcm", "property": "the band gap in LAK, TASK, mTASK or HLE17, semilocal stand-ins for a hybrid", "method": {"name": "a meta-GGA made for gaps, starting from the crystal as relaxed in r²SCAN", "program": "VASP 6.6.1", "settings": {"functional": "HLE17"}, "run_in": "HLE17", "in_general": "Each meta-GGA is self-consistent on the ground state's structure and magnetic order, without spin–orbit coupling. Against measured gaps, our mean signed errors for s–p semiconductors and for insulators over 4.5 eV were: TASK +0.1 and −0.5 eV, mTASK +0.4 and +0.5, LAK −0.2 and −2.4, HLE17 −0.3 and −1.7, and r²SCAN −0.6 and −2.5. All were low for oxides with empty d shells, and TASK averaged −0.7 in oxides and fluorides. VASP gives the levels, and our own scripts find the band edges. Any check in GPAW calls Libxc through a wrapper of our own for LAK and HLE17, and makes some of its PAW files afresh.", "caveats": ["HLE17's authors scaled its exchange and correlation empirically, partly to match semiconductors' measured band gaps, and this crystal may have been among those used."]}, "values": {"band_gap_in_HLE17_in_eV": 0.95, "excess_of_the_least_direct_gap_over_the_band_gap_in_HLE17_in_eV": 0}, "structure": {"cell": {"a": 3.767, "b": 14.742, "c": 9.83}, "sites": [["Rb", "4c", 0, 0.2571, 0.25], ["Cu", "4c", 0, 0.5345, 0.25], ["Zr", "4a", 0, 0, 0], ["S", "4c", 0, 0.9416, 0.25], ["S", "8f", 0, 0.3841, 0.553]], "relaxed_in": "r²SCAN", "starting_structure": "a calculated one from the Alexandria database"}, "notes_on_the_results": {"notes": ["Band gap in HLE17, by VASP, on the structure that r²SCAN gave: 0.95 eV, direct, at Γ.", "Band gap in r²SCAN itself, by our DFT code in the ground state: 0.85 eV, direct, at Γ."]}, "run_times": {"this_calculation": ["VASP, HLE17 ground state and band-edge search (12 atoms, 80 k-points): 8.3 min on 16 vCPUs (Intel Xeon)."]}}